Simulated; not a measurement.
{"formula": "Ca2NbWO6", "space_group": "P2_1/c", "property": "effective masses", "method": {"name": "r²SCAN+U without spin–orbit coupling or phonons, as the bare bands' conductivity masses, averaged over each edge's carriers at 300 K", "program": "The DFT code and BoltzTraP2 26.3.1"}, "notes": ["A carrier's mass is the harmonic mean over directions.", "The distance to the next band is the least at one k-point, among the states within 0.1 eV of the edge.", "Spin–orbit coupling on its heavy atoms can change the masses markedly.", "The moments are held in their order, which a real crystal may have lost at 300 K. Another order, even of nearly the same energy, can halve or double a heavy mass.", "These masses can depend strongly on the U, and with the same U two codes differed by a quarter in one of our tests. Real carriers in such a crystal may hop as small polarons, which are left out.", "Coordinates of k are in the reciprocal axes of the conventional cell.", "The remaining notes are on the crystal's structure and ground state.", "The gap in r²SCAN+U may be too narrow, but a U on Mo or W can also open a gap in a crystal that is really a metal.", "The magnetic orders were compared without spin–orbit coupling, which is strong on W, and can change which is lowest.", "r²SCAN+U can choose the wrong magnetic order, or give one to a crystal that really has none."], "caution": "Some of these results are doubtful; see the notes after them.", "values": {"electron_mass_mₑ": 1.1, "electron_masses_by_direction_mₑ": {"along b": 0.62, "along a": 0.99, "normal to the ab plane": 26}, "electron_density_of_states_mass_mₑ": 1.8, "effective_density_of_conduction_states_at_300_K_per_cm3": 6.1e+19, "conduction_bottom_at": "Γ", "distance_to_the_next_conduction_band_of_its_spin_eV": 0.27, "hole_mass_mₑ": 3.6, "hole_masses_by_direction_mₑ": {"along b": 1.8, "at 4° from a": 5.3, "at 4° from the normal to the ab plane": 14}, "hole_density_of_states_mass_mₑ": 5.0, "effective_density_of_valence_states_at_300_K_per_cm3": 2.8e+20, "valence_top_at": "zone-boundary point k = (0.5, 0.5, −1)", "distance_to_the_next_valence_band_of_its_spin_eV": 0.04}, "structure": {"cell": {"a": 5.48, "b": 5.682, "c": 9.602, "beta": 125.04}, "sites": [["Ca", "4e", 0.2401, 0.0526, 0.7523], ["Nb", "2a", 0, 0, 0], ["W", "2d", 0.5, 0, 0.5], ["O", "4e", 0.1364, 0.2109, 0.4452], ["O", "4e", 0.2485, 0.6935, 0.4538], ["O", "4e", 0.3403, 0.0368, 0.243]], "relaxed_in": "r²SCAN+U (U = 3 eV on W)", "starting_structure": "a guess, made by putting other elements into a known structure and scaling its cell"}, "ground_state": {"method": "r²SCAN+U", "program": "dft", "energy_above_hull_meV_per_atom": 63, "magnetic_order": "antiferromagnetic"}, "notes_on_the_results": {"notes": ["HSE06 puts the valence top at zone-boundary point k = (0.5, 0, −1), so the holes' masses may differ from these.", "The remaining notes are on the crystal's structure and ground state.", "The lowest calculated mixture of competing phases rests on the fitted energy of W, with which that metal's compounds are usually off by 0.1 eV for each of its atoms, and seldom by over 0.3. Alloys and other metal-rich compounds of W are left out in r²SCAN+U, and one of them might lower the mixture.", "In rougher runs, whose k-points may differ, another magnetic order has nearly the lowest one's energy, and a gap in r²SCAN+U that is about 0.4 eV wider.", "A non-collinear magnetic order, of which none was calculated, is likely to be lower."], "on_the_method": {"known_error": "We have no test on magnets or on bands as narrow as its holes', whose masses depend strongly on the functional and the U, and whose real carriers often hop as small polarons."}}, "run_times": {"this_property": ["r²SCAN+U single point with band energies, 5 runs (20 atoms, 150 k-points, spin-polarised): from 40 s (bands at 110 k-points) to 59 s (bands at 264 k-points) on 16 vCPUs (AMD EPYC), summing to 4.0 min.", "BoltzTraP2, band interpolation and Boltzmann transport (20 atoms, 10 bands, 642 irreducible k-points): 10 s on 4 vCPUs (Intel Xeon).", "Together these used 65 vCPU-minutes."]}}